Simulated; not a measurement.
{"formula": "Na3B20", "space_group": "Cmmm", "property": "Bader charges", "method": {"name": "r²SCAN, with Bader's analysis of the density", "program": "our DFT code", "known_error": "In our tests on over 100 crystals, our DFT code's and VASP's mean charges of an element differed by 0.01 e in the median, and by about 0.3 e at most, in perchlorates, where our DFT code's match a calculation with all the electrons."}, "notes": ["Sites are numbered by element in the order of the structure's list, and are given only where an element's atoms differ by 0.05 e or more.", "A Bader charge is not an oxidation state: in a salt it's usually smaller, and in an alloy it also counts how the atoms share the space.", "Our own script averages the atoms' charges, and gives any maximum of the density on a bond between two like atoms of a non-metal or metalloid to those atoms.", "Electrons between the atoms, as in an electride, count as an atom's unless the density has a maximum there."], "values": {"mean_charges_e": {"Na": 0.88, "B": -0.13}, "charges_of_unlike_sites_e": {"B1": -0.89, "B2": -0.18, "B3": 0.14, "B4": -0.11, "B5": -0.11, "B6": -0.04}, "mean_basin_volumes_Å3": {"Na": 8.5, "B": 9.6}}, "structure": {"cell": {"a": 5.677, "b": 18.62, "c": 4.128}, "sites": [["Na", "2a", 0, 0, 0], ["Na", "4i", 0, 0.3637, 0], ["B", "4j", 0, 0.2559, 0.5], ["B", "4l", 0, 0.5, 0.2011], ["B", "8n", 0, 0.1741, 0.208], ["B", "8q", 0.15, 0.1153, 0.5], ["B", "8q", 0.1557, 0.453, 0.5], ["B", "8q", 0.2289, 0.2024, 0.5]], "relaxed_in": "r²SCAN", "starting_structure": "a measured one from the Crystallography Open Database"}, "ground_state": {"method": "r²SCAN", "program": "our DFT code", "energy_above_hull_meV_per_atom": 0, "magnetic_order": "none"}, "run_times": {"this_property": ["Our DFT code, r²SCAN single point with Bader charges (23 atoms, 432 k-points): 25 s on 16 vCPUs (AMD EPYC)."]}}